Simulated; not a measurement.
{"series": "XPS shifts: pairs of H in oxygen vacancies in amorphous In–Ga–Zn oxide (In:Ga:Zn = 2:3:1)", "what_changes": "the site", "about": "These values are gathered from the members' own records, and the series may have further members that aren't given here. A pair of members is compared in the methods that have both. The methods disagree on it if two put it in opposite orders, each by more than any stated margin, and it's otherwise too close to tell if one is within that margin. Signs are counted likewise. A percentage is null where the mean size is within the margin. Agreement between methods doesn't show that they're right.", "quantities": [{"quantity": "the change from the perfect film in the mean initial-state shift of the O within 4 Å of the defect at charge 0, in eV", "methods_and_checks": ["Plane-wave PAW DFT in VASP 6.6.1, with the potentials In_d, Ga_d_GW, Zn, O and H, at 450 eV, in a periodic amorphous cell of about 72 metal atoms, made self-consistent at the one k-point (¼, ¼, ¼). Each run begins with a rough one in PBEsol, which in a charged cell gives a BRMIX warning, as it starts from neutral atoms. Every run is a single point at a structure that r²SCAN relaxed in our DFT code, in a cell that a learned potential had quenched. A defect's structure is a minimum from a search about one site. It needn't be the lowest there, nor its charge the stable one. The cell has one defect for about 100 O, and a uniform background cancels any charge. Its O are matched to the perfect film's by the least movement, which also names any vacant site, and a distance from the defect is from the nearest of that site and its H. r²SCAN and LAK are meta-GGAs, and HSE06 is a screened hybrid. A shift is a core electron's binding energy, as XPS sees it, less its element's mean in the perfect cell. An initial-state shift has no hole, and is that of the depth of r²SCAN's 1s level, for the metals too. A shift with the hole comes from the cost in total energy of taking an electron from one atom's O 1s, In 3d, Ga 2p or Zn 2p shell and out of the cell, while the valence electrons relax, without spin, and the atoms and the other core electrons are held. That cost less the 1s level's depth is set against its mean over eight O, or two atoms of that metal, drawn at random from the perfect cell, and the difference is added to the initial-state shift. A defect's cell is aligned with the perfect one on the levels of the half of the atoms that lie furthest from the defect. The atoms described are any hydroxyl's O, the nearest metal to any H on metal and, where electrons are trapped, the nearby metal or pair of metals whose spheres gain most s electrons in r²SCAN. Beside an H, those must also match the metals that hold the electrons in our DFT code. If that leaves no O or no metal, the most changed one is added, which is that within 4 Å whose 1s level the defect moves most, up or down. In, Ga and Zn count as bonded to O within 2.65, 2.35 and 2.5 Å, and to H within 2.45, 2.2 and 2.25, and H to O within 1.3. An initial-state shift can have the wrong sign beside a defect: in our first 450 or so defects, r²SCAN's hole added 0.4 to 1.0 eV at a hydroxyl, and took 0.3 to 1.0 eV from a metal with trapped electrons, 0.2 ± 0.1 from a hydride's metal and 0.1 ± 0.2 from an O beside a vacancy. Beside a charged defect that was alone, with no free carriers, the shifts would be roughly 0.2 eV higher for each positive charge and lower for each negative one, which can be 100% of them, and that isn't added. The few drawn atoms leave the zero of the shifts with a hole unsure by about 0.04 eV, or 8% of a shift of 0.5 eV. In five defects' cells, a cutoff of 600 eV or four k-points moved r²SCAN's shifts by at most 0.01 eV, or 2% of their mean size. Between gases, such shifts were within about 5% of those of PySCF with all electrons, though each metal had only two or three gases. No larger cell was tried, and no second code has repeated a film. Against hydroxyls' measured O 1s shifts in eight crystalline hydroxides and oxyhydroxides, r²SCAN's were 14% (0.16 eV) off on average, mostly too small, which passes our bar of 25%. LAK's and HSE06's were 12% off. In amorphous InGaZnO₄, ZnGa₂O₄ and ZnAl₂O₄, seven separations of O 1s from a metal's line, less the same in that metal's own oxide, were 92% (0.23 eV) off in r²SCAN, which misses that bar, though the sources themselves scatter by 0.1 to 0.3 eV. The shifts of metal–metal bonds in GaSe and InSe had the right sign and were 33% too small, but are too few for a test. No shift at a vacancy or a hydride was checked."], "members": [{"member": "cell 1, site 82", "r²SCAN": 0.0}, {"member": "cell 2, site 93", "r²SCAN": -0.01}, {"member": "cell 3, site 127", "r²SCAN": -0.01}, {"member": "cell 4, site 168", "r²SCAN": 0.15}, {"member": "cell 5, site 104", "r²SCAN": -0.01}, {"member": "cell 6, site 72", "r²SCAN": -0.06}, {"member": "cell 7, site 124", "note": "Its form leaves a lasting rearrangement of the film.", "r²SCAN": 0.02}, {"member": "cell 8, site 137", "r²SCAN": -0.06}]}, {"quantity": "the change from the perfect film in the number of the cell's O with an initial-state shift of over +0.8 eV at charge 0", "methods_and_checks": ["Plane-wave PAW DFT in VASP 6.6.1, with the potentials In_d, Ga_d_GW, Zn, O and H, at 450 eV, in a periodic amorphous cell of about 72 metal atoms, made self-consistent at the one k-point (¼, ¼, ¼). Each run begins with a rough one in PBEsol, which in a charged cell gives a BRMIX warning, as it starts from neutral atoms. Every run is a single point at a structure that r²SCAN relaxed in our DFT code, in a cell that a learned potential had quenched. A defect's structure is a minimum from a search about one site. It needn't be the lowest there, nor its charge the stable one. The cell has one defect for about 100 O, and a uniform background cancels any charge. Its O are matched to the perfect film's by the least movement, which also names any vacant site, and a distance from the defect is from the nearest of that site and its H. r²SCAN and LAK are meta-GGAs, and HSE06 is a screened hybrid. A shift is a core electron's binding energy, as XPS sees it, less its element's mean in the perfect cell. An initial-state shift has no hole, and is that of the depth of r²SCAN's 1s level, for the metals too. A shift with the hole comes from the cost in total energy of taking an electron from one atom's O 1s, In 3d, Ga 2p or Zn 2p shell and out of the cell, while the valence electrons relax, without spin, and the atoms and the other core electrons are held. That cost less the 1s level's depth is set against its mean over eight O, or two atoms of that metal, drawn at random from the perfect cell, and the difference is added to the initial-state shift. A defect's cell is aligned with the perfect one on the levels of the half of the atoms that lie furthest from the defect. The atoms described are any hydroxyl's O, the nearest metal to any H on metal and, where electrons are trapped, the nearby metal or pair of metals whose spheres gain most s electrons in r²SCAN. Beside an H, those must also match the metals that hold the electrons in our DFT code. If that leaves no O or no metal, the most changed one is added, which is that within 4 Å whose 1s level the defect moves most, up or down. In, Ga and Zn count as bonded to O within 2.65, 2.35 and 2.5 Å, and to H within 2.45, 2.2 and 2.25, and H to O within 1.3. An initial-state shift can have the wrong sign beside a defect: in our first 450 or so defects, r²SCAN's hole added 0.4 to 1.0 eV at a hydroxyl, and took 0.3 to 1.0 eV from a metal with trapped electrons, 0.2 ± 0.1 from a hydride's metal and 0.1 ± 0.2 from an O beside a vacancy. Beside a charged defect that was alone, with no free carriers, the shifts would be roughly 0.2 eV higher for each positive charge and lower for each negative one, which can be 100% of them, and that isn't added. The few drawn atoms leave the zero of the shifts with a hole unsure by about 0.04 eV, or 8% of a shift of 0.5 eV. In five defects' cells, a cutoff of 600 eV or four k-points moved r²SCAN's shifts by at most 0.01 eV, or 2% of their mean size. Between gases, such shifts were within about 5% of those of PySCF with all electrons, though each metal had only two or three gases. No larger cell was tried, and no second code has repeated a film. Against hydroxyls' measured O 1s shifts in eight crystalline hydroxides and oxyhydroxides, r²SCAN's were 14% (0.16 eV) off on average, mostly too small, which passes our bar of 25%. LAK's and HSE06's were 12% off. In amorphous InGaZnO₄, ZnGa₂O₄ and ZnAl₂O₄, seven separations of O 1s from a metal's line, less the same in that metal's own oxide, were 92% (0.23 eV) off in r²SCAN, which misses that bar, though the sources themselves scatter by 0.1 to 0.3 eV. The shifts of metal–metal bonds in GaSe and InSe had the right sign and were 33% too small, but are too few for a test. No shift at a vacancy or a hydride was checked."], "members": [{"member": "cell 1, site 82", "r²SCAN": 1.0}, {"member": "cell 2, site 93", "r²SCAN": 0.0}, {"member": "cell 3, site 127", "r²SCAN": -1.0}, {"member": "cell 4, site 168", "r²SCAN": 1.0}, {"member": "cell 5, site 104", "r²SCAN": 0.0}, {"member": "cell 6, site 72", "r²SCAN": 1.0}, {"member": "cell 7, site 124", "note": "Its form leaves a lasting rearrangement of the film.", "r²SCAN": 0.0}, {"member": "cell 8, site 137", "r²SCAN": -1.0}]}, {"quantity": "the change from the perfect film in the mean initial-state shift of the O other than a hydroxyl's within 4 Å of the defect at charge +2, in eV", "methods_and_checks": ["Plane-wave PAW DFT in VASP 6.6.1, with the potentials In_d, Ga_d_GW, Zn, O and H, at 450 eV, in a periodic amorphous cell of about 72 metal atoms, made self-consistent at the one k-point (¼, ¼, ¼). Each run begins with a rough one in PBEsol, which in a charged cell gives a BRMIX warning, as it starts from neutral atoms. Every run is a single point at a structure that r²SCAN relaxed in our DFT code, in a cell that a learned potential had quenched. A defect's structure is a minimum from a search about one site. It needn't be the lowest there, nor its charge the stable one. The cell has one defect for about 100 O, and a uniform background cancels any charge. Its O are matched to the perfect film's by the least movement, which also names any vacant site, and a distance from the defect is from the nearest of that site and its H. r²SCAN and LAK are meta-GGAs, and HSE06 is a screened hybrid. A shift is a core electron's binding energy, as XPS sees it, less its element's mean in the perfect cell. An initial-state shift has no hole, and is that of the depth of r²SCAN's 1s level, for the metals too. A shift with the hole comes from the cost in total energy of taking an electron from one atom's O 1s, In 3d, Ga 2p or Zn 2p shell and out of the cell, while the valence electrons relax, without spin, and the atoms and the other core electrons are held. That cost less the 1s level's depth is set against its mean over eight O, or two atoms of that metal, drawn at random from the perfect cell, and the difference is added to the initial-state shift. A defect's cell is aligned with the perfect one on the levels of the half of the atoms that lie furthest from the defect. The atoms described are any hydroxyl's O, the nearest metal to any H on metal and, where electrons are trapped, the nearby metal or pair of metals whose spheres gain most s electrons in r²SCAN. Beside an H, those must also match the metals that hold the electrons in our DFT code. If that leaves no O or no metal, the most changed one is added, which is that within 4 Å whose 1s level the defect moves most, up or down. In, Ga and Zn count as bonded to O within 2.65, 2.35 and 2.5 Å, and to H within 2.45, 2.2 and 2.25, and H to O within 1.3. An initial-state shift can have the wrong sign beside a defect: in our first 450 or so defects, r²SCAN's hole added 0.4 to 1.0 eV at a hydroxyl, and took 0.3 to 1.0 eV from a metal with trapped electrons, 0.2 ± 0.1 from a hydride's metal and 0.1 ± 0.2 from an O beside a vacancy. Beside a charged defect that was alone, with no free carriers, the shifts would be roughly 0.2 eV higher for each positive charge and lower for each negative one, which can be 100% of them, and that isn't added. The few drawn atoms leave the zero of the shifts with a hole unsure by about 0.04 eV, or 8% of a shift of 0.5 eV. In five defects' cells, a cutoff of 600 eV or four k-points moved r²SCAN's shifts by at most 0.01 eV, or 2% of their mean size. Between gases, such shifts were within about 5% of those of PySCF with all electrons, though each metal had only two or three gases. No larger cell was tried, and no second code has repeated a film. Against hydroxyls' measured O 1s shifts in eight crystalline hydroxides and oxyhydroxides, r²SCAN's were 14% (0.16 eV) off on average, mostly too small, which passes our bar of 25%. LAK's and HSE06's were 12% off. In amorphous InGaZnO₄, ZnGa₂O₄ and ZnAl₂O₄, seven separations of O 1s from a metal's line, less the same in that metal's own oxide, were 92% (0.23 eV) off in r²SCAN, which misses that bar, though the sources themselves scatter by 0.1 to 0.3 eV. The shifts of metal–metal bonds in GaSe and InSe had the right sign and were 33% too small, but are too few for a test. No shift at a vacancy or a hydride was checked."], "members": [{"member": "cell 1, site 82", "r²SCAN": 0.22}, {"member": "cell 2, site 93", "r²SCAN": 0.21}, {"member": "cell 3, site 127", "r²SCAN": 0.23}, {"member": "cell 4, site 168", "r²SCAN": 0.24}, {"member": "cell 5, site 104", "r²SCAN": 0.28}, {"member": "cell 6, site 72", "r²SCAN": 0.17}, {"member": "cell 7, site 124", "note": "Its form leaves a lasting rearrangement of the film.", "r²SCAN": 0.02}, {"member": "cell 8, site 137", "r²SCAN": 0.23}]}, {"quantity": "the change from the perfect film in the number of the cell's O other than a hydroxyl's with an initial-state shift of over +0.8 eV at charge +2", "methods_and_checks": ["Plane-wave PAW DFT in VASP 6.6.1, with the potentials In_d, Ga_d_GW, Zn, O and H, at 450 eV, in a periodic amorphous cell of about 72 metal atoms, made self-consistent at the one k-point (¼, ¼, ¼). Each run begins with a rough one in PBEsol, which in a charged cell gives a BRMIX warning, as it starts from neutral atoms. Every run is a single point at a structure that r²SCAN relaxed in our DFT code, in a cell that a learned potential had quenched. A defect's structure is a minimum from a search about one site. It needn't be the lowest there, nor its charge the stable one. The cell has one defect for about 100 O, and a uniform background cancels any charge. Its O are matched to the perfect film's by the least movement, which also names any vacant site, and a distance from the defect is from the nearest of that site and its H. r²SCAN and LAK are meta-GGAs, and HSE06 is a screened hybrid. A shift is a core electron's binding energy, as XPS sees it, less its element's mean in the perfect cell. An initial-state shift has no hole, and is that of the depth of r²SCAN's 1s level, for the metals too. A shift with the hole comes from the cost in total energy of taking an electron from one atom's O 1s, In 3d, Ga 2p or Zn 2p shell and out of the cell, while the valence electrons relax, without spin, and the atoms and the other core electrons are held. That cost less the 1s level's depth is set against its mean over eight O, or two atoms of that metal, drawn at random from the perfect cell, and the difference is added to the initial-state shift. A defect's cell is aligned with the perfect one on the levels of the half of the atoms that lie furthest from the defect. The atoms described are any hydroxyl's O, the nearest metal to any H on metal and, where electrons are trapped, the nearby metal or pair of metals whose spheres gain most s electrons in r²SCAN. Beside an H, those must also match the metals that hold the electrons in our DFT code. If that leaves no O or no metal, the most changed one is added, which is that within 4 Å whose 1s level the defect moves most, up or down. In, Ga and Zn count as bonded to O within 2.65, 2.35 and 2.5 Å, and to H within 2.45, 2.2 and 2.25, and H to O within 1.3. An initial-state shift can have the wrong sign beside a defect: in our first 450 or so defects, r²SCAN's hole added 0.4 to 1.0 eV at a hydroxyl, and took 0.3 to 1.0 eV from a metal with trapped electrons, 0.2 ± 0.1 from a hydride's metal and 0.1 ± 0.2 from an O beside a vacancy. Beside a charged defect that was alone, with no free carriers, the shifts would be roughly 0.2 eV higher for each positive charge and lower for each negative one, which can be 100% of them, and that isn't added. The few drawn atoms leave the zero of the shifts with a hole unsure by about 0.04 eV, or 8% of a shift of 0.5 eV. In five defects' cells, a cutoff of 600 eV or four k-points moved r²SCAN's shifts by at most 0.01 eV, or 2% of their mean size. Between gases, such shifts were within about 5% of those of PySCF with all electrons, though each metal had only two or three gases. No larger cell was tried, and no second code has repeated a film. Against hydroxyls' measured O 1s shifts in eight crystalline hydroxides and oxyhydroxides, r²SCAN's were 14% (0.16 eV) off on average, mostly too small, which passes our bar of 25%. LAK's and HSE06's were 12% off. In amorphous InGaZnO₄, ZnGa₂O₄ and ZnAl₂O₄, seven separations of O 1s from a metal's line, less the same in that metal's own oxide, were 92% (0.23 eV) off in r²SCAN, which misses that bar, though the sources themselves scatter by 0.1 to 0.3 eV. The shifts of metal–metal bonds in GaSe and InSe had the right sign and were 33% too small, but are too few for a test. No shift at a vacancy or a hydride was checked."], "members": [{"member": "cell 1, site 82", "r²SCAN": 2.0}, {"member": "cell 2, site 93", "r²SCAN": 0.0}, {"member": "cell 3, site 127", "r²SCAN": 0.0}, {"member": "cell 4, site 168", "r²SCAN": 2.0}, {"member": "cell 5, site 104", "r²SCAN": 1.0}, {"member": "cell 6, site 72", "r²SCAN": 0.0}, {"member": "cell 7, site 124", "note": "Its form leaves a lasting rearrangement of the film.", "r²SCAN": 1.0}, {"member": "cell 8, site 137", "r²SCAN": 1.0}]}, {"quantity": "the Ga 2p shift of the nearest metal to an H on metal at charge 0, with the hole, in eV", "methods_and_checks": ["Plane-wave PAW DFT in VASP 6.6.1, with the potentials In_d, Ga_d_GW, Zn, O and H, at 450 eV, in a periodic amorphous cell of about 72 metal atoms, made self-consistent at the one k-point (¼, ¼, ¼). Each run begins with a rough one in PBEsol, which in a charged cell gives a BRMIX warning, as it starts from neutral atoms. Every run is a single point at a structure that r²SCAN relaxed in our DFT code, in a cell that a learned potential had quenched. A defect's structure is a minimum from a search about one site. It needn't be the lowest there, nor its charge the stable one. The cell has one defect for about 100 O, and a uniform background cancels any charge. Its O are matched to the perfect film's by the least movement, which also names any vacant site, and a distance from the defect is from the nearest of that site and its H. r²SCAN and LAK are meta-GGAs, and HSE06 is a screened hybrid. A shift is a core electron's binding energy, as XPS sees it, less its element's mean in the perfect cell. An initial-state shift has no hole, and is that of the depth of r²SCAN's 1s level, for the metals too. A shift with the hole comes from the cost in total energy of taking an electron from one atom's O 1s, In 3d, Ga 2p or Zn 2p shell and out of the cell, while the valence electrons relax, without spin, and the atoms and the other core electrons are held. That cost less the 1s level's depth is set against its mean over eight O, or two atoms of that metal, drawn at random from the perfect cell, and the difference is added to the initial-state shift. A defect's cell is aligned with the perfect one on the levels of the half of the atoms that lie furthest from the defect. The atoms described are any hydroxyl's O, the nearest metal to any H on metal and, where electrons are trapped, the nearby metal or pair of metals whose spheres gain most s electrons in r²SCAN. Beside an H, those must also match the metals that hold the electrons in our DFT code. If that leaves no O or no metal, the most changed one is added, which is that within 4 Å whose 1s level the defect moves most, up or down. In, Ga and Zn count as bonded to O within 2.65, 2.35 and 2.5 Å, and to H within 2.45, 2.2 and 2.25, and H to O within 1.3. An initial-state shift can have the wrong sign beside a defect: in our first 450 or so defects, r²SCAN's hole added 0.4 to 1.0 eV at a hydroxyl, and took 0.3 to 1.0 eV from a metal with trapped electrons, 0.2 ± 0.1 from a hydride's metal and 0.1 ± 0.2 from an O beside a vacancy. Beside a charged defect that was alone, with no free carriers, the shifts would be roughly 0.2 eV higher for each positive charge and lower for each negative one, which can be 100% of them, and that isn't added. The few drawn atoms leave the zero of the shifts with a hole unsure by about 0.04 eV, or 8% of a shift of 0.5 eV. In five defects' cells, a cutoff of 600 eV or four k-points moved r²SCAN's shifts by at most 0.01 eV, or 2% of their mean size. Between gases, such shifts were within about 5% of those of PySCF with all electrons, though each metal had only two or three gases. No larger cell was tried, and no second code has repeated a film. Against hydroxyls' measured O 1s shifts in eight crystalline hydroxides and oxyhydroxides, r²SCAN's were 14% (0.16 eV) off on average, mostly too small, which passes our bar of 25%. LAK's and HSE06's were 12% off. In amorphous InGaZnO₄, ZnGa₂O₄ and ZnAl₂O₄, seven separations of O 1s from a metal's line, less the same in that metal's own oxide, were 92% (0.23 eV) off in r²SCAN, which misses that bar, though the sources themselves scatter by 0.1 to 0.3 eV. The shifts of metal–metal bonds in GaSe and InSe had the right sign and were 33% too small, but are too few for a test. No shift at a vacancy or a hydride was checked."], "members": [{"member": "cell 1, site 82, Ga 30 (2 O and 2 H)", "r²SCAN": -0.11, "LAK": -0.11, "HSE06": -0.12}, {"member": "cell 2, site 93, Ga 47 (4 O and 2 H)", "r²SCAN": -0.57, "LAK": -0.59, "HSE06": -0.6}, {"member": "cell 3, site 127, Ga 37 (4 O and 1 H)", "r²SCAN": -0.31, "LAK": -0.29, "HSE06": -0.33}, {"member": "cell 3, site 127, Ga 44 (3 O and 1 H)", "r²SCAN": -0.29, "LAK": -0.27, "HSE06": -0.32}, {"member": "cell 4, site 168, Ga 50 (3 O and 2 H)", "r²SCAN": 0.1, "LAK": 0.05, "HSE06": 0.1}, {"member": "cell 5, site 104, Ga 48 (3 O and 1 H)", "r²SCAN": -0.37, "LAK": -0.42, "HSE06": -0.4}, {"member": "cell 6, site 72, Ga 46 (3 O and 1 H)", "r²SCAN": -0.19, "LAK": -0.22, "HSE06": -0.22}, {"member": "cell 7, site 124, Ga 27 (3 O and 1 H)", "note": "Its form leaves a lasting rearrangement of the film.", "r²SCAN": 0.03, "LAK": 0.01, "HSE06": 0.04}, {"member": "cell 8, site 137, Ga 55 (3 O and 1 H)", "r²SCAN": -0.07, "LAK": -0.08, "HSE06": -0.1}], "agreement": {"margin": 0.05, "all methods": {"on_each_member's_sign": {"agree": 7, "disagree": 0, "too_close_to_tell": 2}, "on_each_pair's_order": {"agree": 32, "disagree": 0, "too_close_to_tell": 4}}, "LAK against r²SCAN": {"on_each_member's_sign": {"agree": 7, "disagree": 0, "too_close_to_tell": 2}, "on_each_pair's_order": {"agree": 32, "disagree": 0, "too_close_to_tell": 4}, "mean_difference": -0.0156, "mean_absolute_difference_as_percent_of_the_mean_size": 10.8, "mean_absolute_difference_in_changes_between_members_as_percent_of_their_mean_size": 12.3}, "HSE06 against r²SCAN": {"on_each_member's_sign": {"agree": 8, "disagree": 0, "too_close_to_tell": 1}, "on_each_pair's_order": {"agree": 34, "disagree": 0, "too_close_to_tell": 2}, "mean_difference": -0.0189, "mean_absolute_difference_as_percent_of_the_mean_size": 9.3, "mean_absolute_difference_in_changes_between_members_as_percent_of_their_mean_size": 6.6}}}, {"quantity": "the Ga 2p shift of the nearest metal to an H on metal at charge +2, with the hole, in eV", "methods_and_checks": ["Plane-wave PAW DFT in VASP 6.6.1, with the potentials In_d, Ga_d_GW, Zn, O and H, at 450 eV, in a periodic amorphous cell of about 72 metal atoms, made self-consistent at the one k-point (¼, ¼, ¼). Each run begins with a rough one in PBEsol, which in a charged cell gives a BRMIX warning, as it starts from neutral atoms. Every run is a single point at a structure that r²SCAN relaxed in our DFT code, in a cell that a learned potential had quenched. A defect's structure is a minimum from a search about one site. It needn't be the lowest there, nor its charge the stable one. The cell has one defect for about 100 O, and a uniform background cancels any charge. Its O are matched to the perfect film's by the least movement, which also names any vacant site, and a distance from the defect is from the nearest of that site and its H. r²SCAN and LAK are meta-GGAs, and HSE06 is a screened hybrid. A shift is a core electron's binding energy, as XPS sees it, less its element's mean in the perfect cell. An initial-state shift has no hole, and is that of the depth of r²SCAN's 1s level, for the metals too. A shift with the hole comes from the cost in total energy of taking an electron from one atom's O 1s, In 3d, Ga 2p or Zn 2p shell and out of the cell, while the valence electrons relax, without spin, and the atoms and the other core electrons are held. That cost less the 1s level's depth is set against its mean over eight O, or two atoms of that metal, drawn at random from the perfect cell, and the difference is added to the initial-state shift. A defect's cell is aligned with the perfect one on the levels of the half of the atoms that lie furthest from the defect. The atoms described are any hydroxyl's O, the nearest metal to any H on metal and, where electrons are trapped, the nearby metal or pair of metals whose spheres gain most s electrons in r²SCAN. Beside an H, those must also match the metals that hold the electrons in our DFT code. If that leaves no O or no metal, the most changed one is added, which is that within 4 Å whose 1s level the defect moves most, up or down. In, Ga and Zn count as bonded to O within 2.65, 2.35 and 2.5 Å, and to H within 2.45, 2.2 and 2.25, and H to O within 1.3. An initial-state shift can have the wrong sign beside a defect: in our first 450 or so defects, r²SCAN's hole added 0.4 to 1.0 eV at a hydroxyl, and took 0.3 to 1.0 eV from a metal with trapped electrons, 0.2 ± 0.1 from a hydride's metal and 0.1 ± 0.2 from an O beside a vacancy. Beside a charged defect that was alone, with no free carriers, the shifts would be roughly 0.2 eV higher for each positive charge and lower for each negative one, which can be 100% of them, and that isn't added. The few drawn atoms leave the zero of the shifts with a hole unsure by about 0.04 eV, or 8% of a shift of 0.5 eV. In five defects' cells, a cutoff of 600 eV or four k-points moved r²SCAN's shifts by at most 0.01 eV, or 2% of their mean size. Between gases, such shifts were within about 5% of those of PySCF with all electrons, though each metal had only two or three gases. No larger cell was tried, and no second code has repeated a film. Against hydroxyls' measured O 1s shifts in eight crystalline hydroxides and oxyhydroxides, r²SCAN's were 14% (0.16 eV) off on average, mostly too small, which passes our bar of 25%. LAK's and HSE06's were 12% off. In amorphous InGaZnO₄, ZnGa₂O₄ and ZnAl₂O₄, seven separations of O 1s from a metal's line, less the same in that metal's own oxide, were 92% (0.23 eV) off in r²SCAN, which misses that bar, though the sources themselves scatter by 0.1 to 0.3 eV. The shifts of metal–metal bonds in GaSe and InSe had the right sign and were 33% too small, but are too few for a test. No shift at a vacancy or a hydride was checked."], "members": [{"member": "cell 1, site 82, Ga 30 (3 O and 1 H)", "r²SCAN": 0.16, "LAK": 0.16, "HSE06": 0.17}, {"member": "cell 2, site 93, Ga 47 (4 O and 1 H)", "r²SCAN": -0.15, "LAK": -0.18, "HSE06": -0.17}, {"member": "cell 3, site 127, Ga 44 (3 O and 1 H)", "r²SCAN": -0.04, "LAK": -0.01, "HSE06": -0.06}, {"member": "cell 4, site 168, Ga 50 (3 O and 1 H)", "r²SCAN": 0.56, "LAK": 0.53, "HSE06": 0.59}, {"member": "cell 5, site 104, Ga 48 (3 O and 1 H)", "r²SCAN": 0.05, "LAK": 0.01, "HSE06": 0.05}, {"member": "cell 6, site 72, Ga 54 (3 O and 1 H)", "r²SCAN": 0.51, "LAK": 0.52, "HSE06": 0.51}, {"member": "cell 7, site 124, Ga 27 (3 O and 1 H)", "note": "Its form leaves a lasting rearrangement of the film.", "r²SCAN": 0.34, "LAK": 0.33, "HSE06": 0.39}, {"member": "cell 8, site 137, Ga 55 (4 O and 1 H)", "r²SCAN": 0.15, "LAK": 0.16, "HSE06": 0.14}], "agreement": {"margin": 0.05, "all methods": {"on_each_member's_sign": {"agree": 6, "disagree": 0, "too_close_to_tell": 2}, "on_each_pair's_order": {"agree": 25, "disagree": 0, "too_close_to_tell": 3}}, "LAK against r²SCAN": {"on_each_member's_sign": {"agree": 6, "disagree": 0, "too_close_to_tell": 2}, "on_each_pair's_order": {"agree": 25, "disagree": 0, "too_close_to_tell": 3}, "mean_difference": -0.0075, "mean_absolute_difference_as_percent_of_the_mean_size": 8.2, "mean_absolute_difference_in_changes_between_members_as_percent_of_their_mean_size": 9.5}, "HSE06 against r²SCAN": {"on_each_member's_sign": {"agree": 6, "disagree": 0, "too_close_to_tell": 2}, "on_each_pair's_order": {"agree": 26, "disagree": 0, "too_close_to_tell": 2}, "mean_difference": 0.005, "mean_absolute_difference_as_percent_of_the_mean_size": 7.1, "mean_absolute_difference_in_changes_between_members_as_percent_of_their_mean_size": 9.3}}}, {"quantity": "the O 1s shift of the most changed O within 4 Å at charge 0, with the hole, in eV", "methods_and_checks": ["Plane-wave PAW DFT in VASP 6.6.1, with the potentials In_d, Ga_d_GW, Zn, O and H, at 450 eV, in a periodic amorphous cell of about 72 metal atoms, made self-consistent at the one k-point (¼, ¼, ¼). Each run begins with a rough one in PBEsol, which in a charged cell gives a BRMIX warning, as it starts from neutral atoms. Every run is a single point at a structure that r²SCAN relaxed in our DFT code, in a cell that a learned potential had quenched. A defect's structure is a minimum from a search about one site. It needn't be the lowest there, nor its charge the stable one. The cell has one defect for about 100 O, and a uniform background cancels any charge. Its O are matched to the perfect film's by the least movement, which also names any vacant site, and a distance from the defect is from the nearest of that site and its H. r²SCAN and LAK are meta-GGAs, and HSE06 is a screened hybrid. A shift is a core electron's binding energy, as XPS sees it, less its element's mean in the perfect cell. An initial-state shift has no hole, and is that of the depth of r²SCAN's 1s level, for the metals too. A shift with the hole comes from the cost in total energy of taking an electron from one atom's O 1s, In 3d, Ga 2p or Zn 2p shell and out of the cell, while the valence electrons relax, without spin, and the atoms and the other core electrons are held. That cost less the 1s level's depth is set against its mean over eight O, or two atoms of that metal, drawn at random from the perfect cell, and the difference is added to the initial-state shift. A defect's cell is aligned with the perfect one on the levels of the half of the atoms that lie furthest from the defect. The atoms described are any hydroxyl's O, the nearest metal to any H on metal and, where electrons are trapped, the nearby metal or pair of metals whose spheres gain most s electrons in r²SCAN. Beside an H, those must also match the metals that hold the electrons in our DFT code. If that leaves no O or no metal, the most changed one is added, which is that within 4 Å whose 1s level the defect moves most, up or down. In, Ga and Zn count as bonded to O within 2.65, 2.35 and 2.5 Å, and to H within 2.45, 2.2 and 2.25, and H to O within 1.3. An initial-state shift can have the wrong sign beside a defect: in our first 450 or so defects, r²SCAN's hole added 0.4 to 1.0 eV at a hydroxyl, and took 0.3 to 1.0 eV from a metal with trapped electrons, 0.2 ± 0.1 from a hydride's metal and 0.1 ± 0.2 from an O beside a vacancy. Beside a charged defect that was alone, with no free carriers, the shifts would be roughly 0.2 eV higher for each positive charge and lower for each negative one, which can be 100% of them, and that isn't added. The few drawn atoms leave the zero of the shifts with a hole unsure by about 0.04 eV, or 8% of a shift of 0.5 eV. In five defects' cells, a cutoff of 600 eV or four k-points moved r²SCAN's shifts by at most 0.01 eV, or 2% of their mean size. Between gases, such shifts were within about 5% of those of PySCF with all electrons, though each metal had only two or three gases. No larger cell was tried, and no second code has repeated a film. Against hydroxyls' measured O 1s shifts in eight crystalline hydroxides and oxyhydroxides, r²SCAN's were 14% (0.16 eV) off on average, mostly too small, which passes our bar of 25%. LAK's and HSE06's were 12% off. In amorphous InGaZnO₄, ZnGa₂O₄ and ZnAl₂O₄, seven separations of O 1s from a metal's line, less the same in that metal's own oxide, were 92% (0.23 eV) off in r²SCAN, which misses that bar, though the sources themselves scatter by 0.1 to 0.3 eV. The shifts of metal–metal bonds in GaSe and InSe had the right sign and were 33% too small, but are too few for a test. No shift at a vacancy or a hydride was checked."], "members": [{"member": "cell 1, site 82, O 126 (InGa2)", "r²SCAN": 0.05, "LAK": 0.07, "HSE06": 0.04}, {"member": "cell 2, site 93, O 141 (InGa2Zn)", "r²SCAN": 0.07, "LAK": 0.05, "HSE06": 0.06}, {"member": "cell 3, site 127, O 75 (Ga3)", "r²SCAN": 0.3, "LAK": 0.33, "HSE06": 0.3}, {"member": "cell 4, site 168, O 170 (In2Zn)", "r²SCAN": 0.0, "LAK": 0.02, "HSE06": 0.0}, {"member": "cell 5, site 104, O 105 (In3Ga)", "r²SCAN": 0.02, "LAK": 0.04, "HSE06": 0.04}, {"member": "cell 6, site 72, O 140 (In3Ga)", "r²SCAN": -0.4, "LAK": -0.4, "HSE06": -0.44}, {"member": "cell 7, site 124, O 171 (In2Ga)", "note": "Its form leaves a lasting rearrangement of the film.", "r²SCAN": -0.03, "LAK": -0.03, "HSE06": -0.02}, {"member": "cell 8, site 137, O 84 (In3)", "r²SCAN": -1.12, "LAK": -1.13, "HSE06": -1.16}], "agreement": {"margin": 0.05, "all methods": {"on_each_member's_sign": {"agree": 3, "disagree": 0, "too_close_to_tell": 5}, "on_each_pair's_order": {"agree": 20, "disagree": 0, "too_close_to_tell": 8}}, "LAK against r²SCAN": {"on_each_member's_sign": {"agree": 3, "disagree": 0, "too_close_to_tell": 5}, "on_each_pair's_order": {"agree": 20, "disagree": 0, "too_close_to_tell": 8}, "mean_difference": 0.0075, "mean_absolute_difference_as_percent_of_the_mean_size": 6.0, "mean_absolute_difference_in_changes_between_members_as_percent_of_their_mean_size": 4.6}, "HSE06 against r²SCAN": {"on_each_member's_sign": {"agree": 4, "disagree": 0, "too_close_to_tell": 4}, "on_each_pair's_order": {"agree": 21, "disagree": 0, "too_close_to_tell": 7}, "mean_difference": -0.00875, "mean_absolute_difference_as_percent_of_the_mean_size": 6.5, "mean_absolute_difference_in_changes_between_members_as_percent_of_their_mean_size": 5.7}}}, {"quantity": "the O 1s shift of a hydroxyl's O at charge +2, with the hole, in eV", "methods_and_checks": ["Plane-wave PAW DFT in VASP 6.6.1, with the potentials In_d, Ga_d_GW, Zn, O and H, at 450 eV, in a periodic amorphous cell of about 72 metal atoms, made self-consistent at the one k-point (¼, ¼, ¼). Each run begins with a rough one in PBEsol, which in a charged cell gives a BRMIX warning, as it starts from neutral atoms. Every run is a single point at a structure that r²SCAN relaxed in our DFT code, in a cell that a learned potential had quenched. A defect's structure is a minimum from a search about one site. It needn't be the lowest there, nor its charge the stable one. The cell has one defect for about 100 O, and a uniform background cancels any charge. Its O are matched to the perfect film's by the least movement, which also names any vacant site, and a distance from the defect is from the nearest of that site and its H. r²SCAN and LAK are meta-GGAs, and HSE06 is a screened hybrid. A shift is a core electron's binding energy, as XPS sees it, less its element's mean in the perfect cell. An initial-state shift has no hole, and is that of the depth of r²SCAN's 1s level, for the metals too. A shift with the hole comes from the cost in total energy of taking an electron from one atom's O 1s, In 3d, Ga 2p or Zn 2p shell and out of the cell, while the valence electrons relax, without spin, and the atoms and the other core electrons are held. That cost less the 1s level's depth is set against its mean over eight O, or two atoms of that metal, drawn at random from the perfect cell, and the difference is added to the initial-state shift. A defect's cell is aligned with the perfect one on the levels of the half of the atoms that lie furthest from the defect. The atoms described are any hydroxyl's O, the nearest metal to any H on metal and, where electrons are trapped, the nearby metal or pair of metals whose spheres gain most s electrons in r²SCAN. Beside an H, those must also match the metals that hold the electrons in our DFT code. If that leaves no O or no metal, the most changed one is added, which is that within 4 Å whose 1s level the defect moves most, up or down. In, Ga and Zn count as bonded to O within 2.65, 2.35 and 2.5 Å, and to H within 2.45, 2.2 and 2.25, and H to O within 1.3. An initial-state shift can have the wrong sign beside a defect: in our first 450 or so defects, r²SCAN's hole added 0.4 to 1.0 eV at a hydroxyl, and took 0.3 to 1.0 eV from a metal with trapped electrons, 0.2 ± 0.1 from a hydride's metal and 0.1 ± 0.2 from an O beside a vacancy. Beside a charged defect that was alone, with no free carriers, the shifts would be roughly 0.2 eV higher for each positive charge and lower for each negative one, which can be 100% of them, and that isn't added. The few drawn atoms leave the zero of the shifts with a hole unsure by about 0.04 eV, or 8% of a shift of 0.5 eV. In five defects' cells, a cutoff of 600 eV or four k-points moved r²SCAN's shifts by at most 0.01 eV, or 2% of their mean size. Between gases, such shifts were within about 5% of those of PySCF with all electrons, though each metal had only two or three gases. No larger cell was tried, and no second code has repeated a film. Against hydroxyls' measured O 1s shifts in eight crystalline hydroxides and oxyhydroxides, r²SCAN's were 14% (0.16 eV) off on average, mostly too small, which passes our bar of 25%. LAK's and HSE06's were 12% off. In amorphous InGaZnO₄, ZnGa₂O₄ and ZnAl₂O₄, seven separations of O 1s from a metal's line, less the same in that metal's own oxide, were 92% (0.23 eV) off in r²SCAN, which misses that bar, though the sources themselves scatter by 0.1 to 0.3 eV. The shifts of metal–metal bonds in GaSe and InSe had the right sign and were 33% too small, but are too few for a test. No shift at a vacancy or a hydride was checked."], "members": [{"member": "cell 1, site 82, O 89 (In3)", "r²SCAN": 1.49, "LAK": 1.67, "HSE06": 1.51}, {"member": "cell 2, site 93, O 171 (Ga3)", "r²SCAN": 1.34, "LAK": 1.45, "HSE06": 1.33}, {"member": "cell 3, site 127, O 72 (InGaZn)", "r²SCAN": 2.36, "LAK": 2.48, "HSE06": 2.42}, {"member": "cell 4, site 168, O 81 (In3)", "r²SCAN": 1.41, "LAK": 1.58, "HSE06": 1.44}, {"member": "cell 5, site 104, O 119 (In2GaZn)", "r²SCAN": 1.33, "LAK": 1.48, "HSE06": 1.34}, {"member": "cell 6, site 72, O 111 (InGa)", "r²SCAN": 1.47, "LAK": 1.53, "HSE06": 1.51}, {"member": "cell 7, site 124, O 92 (InGa)", "note": "Its form leaves a lasting rearrangement of the film.", "r²SCAN": 1.48, "LAK": 1.61, "HSE06": 1.5}, {"member": "cell 8, site 137, O 123 (InGa2)", "r²SCAN": 1.47, "LAK": 1.59, "HSE06": 1.46}], "agreement": {"margin": 0.05, "all methods": {"on_each_member's_sign": {"agree": 8, "disagree": 0}, "on_each_pair's_order": {"agree": 17, "disagree": 0, "too_close_to_tell": 11}}, "LAK against r²SCAN": {"on_each_member's_sign": {"agree": 8, "disagree": 0}, "on_each_pair's_order": {"agree": 17, "disagree": 0, "too_close_to_tell": 11}, "mean_difference": 0.13, "mean_absolute_difference_as_percent_of_the_mean_size": 8.4, "mean_absolute_difference_in_changes_between_members_as_percent_of_their_mean_size": 15.2}, "HSE06 against r²SCAN": {"on_each_member's_sign": {"agree": 8, "disagree": 0}, "on_each_pair's_order": {"agree": 20, "disagree": 0, "too_close_to_tell": 8}, "mean_difference": 0.02, "mean_absolute_difference_as_percent_of_the_mean_size": 1.6, "mean_absolute_difference_in_changes_between_members_as_percent_of_their_mean_size": 9.8}}}, {"quantity": "the In 3d shift of the nearest metal to an H on metal at charge 0, with the hole, in eV", "methods_and_checks": ["Plane-wave PAW DFT in VASP 6.6.1, with the potentials In_d, Ga_d_GW, Zn, O and H, at 450 eV, in a periodic amorphous cell of about 72 metal atoms, made self-consistent at the one k-point (¼, ¼, ¼). Each run begins with a rough one in PBEsol, which in a charged cell gives a BRMIX warning, as it starts from neutral atoms. Every run is a single point at a structure that r²SCAN relaxed in our DFT code, in a cell that a learned potential had quenched. A defect's structure is a minimum from a search about one site. It needn't be the lowest there, nor its charge the stable one. The cell has one defect for about 100 O, and a uniform background cancels any charge. Its O are matched to the perfect film's by the least movement, which also names any vacant site, and a distance from the defect is from the nearest of that site and its H. r²SCAN and LAK are meta-GGAs, and HSE06 is a screened hybrid. A shift is a core electron's binding energy, as XPS sees it, less its element's mean in the perfect cell. An initial-state shift has no hole, and is that of the depth of r²SCAN's 1s level, for the metals too. A shift with the hole comes from the cost in total energy of taking an electron from one atom's O 1s, In 3d, Ga 2p or Zn 2p shell and out of the cell, while the valence electrons relax, without spin, and the atoms and the other core electrons are held. That cost less the 1s level's depth is set against its mean over eight O, or two atoms of that metal, drawn at random from the perfect cell, and the difference is added to the initial-state shift. A defect's cell is aligned with the perfect one on the levels of the half of the atoms that lie furthest from the defect. The atoms described are any hydroxyl's O, the nearest metal to any H on metal and, where electrons are trapped, the nearby metal or pair of metals whose spheres gain most s electrons in r²SCAN. Beside an H, those must also match the metals that hold the electrons in our DFT code. If that leaves no O or no metal, the most changed one is added, which is that within 4 Å whose 1s level the defect moves most, up or down. In, Ga and Zn count as bonded to O within 2.65, 2.35 and 2.5 Å, and to H within 2.45, 2.2 and 2.25, and H to O within 1.3. An initial-state shift can have the wrong sign beside a defect: in our first 450 or so defects, r²SCAN's hole added 0.4 to 1.0 eV at a hydroxyl, and took 0.3 to 1.0 eV from a metal with trapped electrons, 0.2 ± 0.1 from a hydride's metal and 0.1 ± 0.2 from an O beside a vacancy. Beside a charged defect that was alone, with no free carriers, the shifts would be roughly 0.2 eV higher for each positive charge and lower for each negative one, which can be 100% of them, and that isn't added. The few drawn atoms leave the zero of the shifts with a hole unsure by about 0.04 eV, or 8% of a shift of 0.5 eV. In five defects' cells, a cutoff of 600 eV or four k-points moved r²SCAN's shifts by at most 0.01 eV, or 2% of their mean size. Between gases, such shifts were within about 5% of those of PySCF with all electrons, though each metal had only two or three gases. No larger cell was tried, and no second code has repeated a film. Against hydroxyls' measured O 1s shifts in eight crystalline hydroxides and oxyhydroxides, r²SCAN's were 14% (0.16 eV) off on average, mostly too small, which passes our bar of 25%. LAK's and HSE06's were 12% off. In amorphous InGaZnO₄, ZnGa₂O₄ and ZnAl₂O₄, seven separations of O 1s from a metal's line, less the same in that metal's own oxide, were 92% (0.23 eV) off in r²SCAN, which misses that bar, though the sources themselves scatter by 0.1 to 0.3 eV. The shifts of metal–metal bonds in GaSe and InSe had the right sign and were 33% too small, but are too few for a test. No shift at a vacancy or a hydride was checked."], "members": [{"member": "cell 4, site 168, In 21 (3 O and 1 H)", "r²SCAN": 0.19, "LAK": 0.18, "HSE06": 0.22}, {"member": "cell 5, site 104, In 5 (4 O and 1 H)", "r²SCAN": -0.16, "LAK": -0.23, "HSE06": -0.15}, {"member": "cell 6, site 72, In 20 (5 O and 1 H)", "r²SCAN": 0.14, "LAK": 0.15, "HSE06": 0.12}, {"member": "cell 7, site 124, In 19 (3 O and 2 H)", "note": "Its form leaves a lasting rearrangement of the film.", "r²SCAN": 0.07, "LAK": 0.04, "HSE06": 0.1}, {"member": "cell 8, site 137, In 4 (4 O and 1 H)", "r²SCAN": -0.14, "LAK": -0.12, "HSE06": -0.15}], "agreement": {"margin": 0.05, "all methods": {"on_each_member's_sign": {"agree": 4, "disagree": 0, "too_close_to_tell": 1}, "on_each_pair's_order": {"agree": 7, "disagree": 0, "too_close_to_tell": 3}}, "LAK against r²SCAN": {"on_each_member's_sign": {"agree": 4, "disagree": 0, "too_close_to_tell": 1}, "on_each_pair's_order": {"agree": 8, "disagree": 0, "too_close_to_tell": 2}, "mean_difference": -0.016, "mean_absolute_difference_as_percent_of_the_mean_size": 20.0, "mean_absolute_difference_in_changes_between_members_as_percent_of_their_mean_size": 22.4}, "HSE06 against r²SCAN": {"on_each_member's_sign": {"agree": 5, "disagree": 0}, "on_each_pair's_order": {"agree": 7, "disagree": 0, "too_close_to_tell": 3}, "mean_difference": 0.008, "mean_absolute_difference_as_percent_of_the_mean_size": 14.3, "mean_absolute_difference_in_changes_between_members_as_percent_of_their_mean_size": 14.3}}}]}